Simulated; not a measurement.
{"formula": "Ba3SrTa2O9", "space_group": "P-3m1", "property": "large polarons", "method": {"name": "r²SCAN, by Fröhlich's model and Feynman's solution of it, from the band masses, the Born charges and the vibrations at Γ", "program": "dft", "known_error": "In our tests on six simple semiconductors and halides, the electrons' coupling lay within 20% of the value that follows from measurements in five (listed by Devreese, arXiv:cond-mat/0004497) and was half of it in CuCl (whose measured phonon we took from memory), and holes, edges of d or f bands and compounds of Pb, Bi or Po weren't tested."}, "notes": ["The values leave out spin–orbit coupling.", "The remaining notes are on the crystal's structure and ground state.", "In a wide-gap oxide of Ti, V, Nb, Ta, Mo or W, the gap in r²SCAN is typically 0 to 15% below the measured edge of absorption, by our tests.", "With spin–orbit coupling a gap in r²SCAN is usually too narrow, so it needn't be nearer the real one than the gap without."], "values": {"electron_frohlich_coupling": null, "electron_polaron_binding_meV": null, "electron_polaron_mass_m_e": null, "hole_frohlich_coupling": null, "hole_polaron_binding_meV": null, "hole_polaron_mass_m_e": null, "mean_longitudinal_polar_phonon_meV": null}, "structure": {"cell": {"a": 5.962, "c": 7.571}, "sites": [["Ba", "1a", 0, 0, 0], ["Ba", "2d", "1/3", "2/3", 0.3108], ["Sr", "1b", 0, 0, 0.5], ["Ta", "2d", "1/3", "2/3", 0.8354], ["O", "3e", 0.5, 0, 0], ["O", "6i", 0.1781, 0.8219, 0.7001]], "relaxed_in": "r²SCAN", "starting_structure": "a calculated one from the Materials Project"}, "ground_state": {"method": "r²SCAN", "program": "dft", "energy_above_hull_meV_per_atom": 0, "magnetic_order": "none"}, "notes_on_the_results": {"notes": ["A vibration at Γ is imaginary, at 89i cm⁻¹, so the crystal would distort. That vibration's kinetic energy is 100% O. The model can't be solved with that vibration. ε∞, which doesn't depend on the vibrations, is 4.10."]}, "run_times": {"this_property": ["r²SCAN DFPT Γ-point phonons, permittivity and Born charges with their ground state (15 atoms, 48 k-points, 48-point k-mesh for the density and further k-points of its own for the field's response): 25 s on 16 vCPUs (AMD EPYC).", "r²SCAN single point with band energies, 2 runs (15 atoms, 48 k-points, bands at 56 k-points): 16 to 17 s each on 4 vCPUs (AMD EPYC).", "Together these used 8.9 vCPU-minutes."]}}